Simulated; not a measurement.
{"formula": "ZrTaC2", "space_group": "R-3m", "property": "electron–phonon coupling and superconductivity", "method": {"name": "Harmonic phonons and their coupling to the electrons by linear response in PBEsol, with spin–orbit coupling, and then the isotropic Eliashberg equations, with an assumed μ* of 0.13, the conventional value (arXiv:cond-mat/9604124), which we take at the phonons' root mean square energy", "program": "dft", "known_error": "In our tests on 11 heavy superconductors it gave 0.4 to 3.4 times the measured transition temperatures, and typically 0.8 times."}, "notes": ["The mesh of phonons stands for a supercell 13 Å wide. The electrons' smearing of 0.4 eV, with which the phonons were calculated, can hide a weak charge-density wave. For the sums over the Fermi surface, the phonons and their coupling were interpolated onto a much denser mesh.", "Our own script gets the gap at 0 K, which is Δ and not 2Δ, from the isotropic transition by Mitrović's fit, the coherence length from that gap, and the penetration depth from λ and the plasma energy, as means over directions for a crystal without defects.", "It's in PBEsol since we don't run r²SCAN's linear response with spin–orbit coupling."], "caution": "Some of these results are doubtful; see the notes after them.", "structure": {"cell": {"a": 3.23, "c": 15.917}, "sites": [["Zr", "3a", 0, 0, 0], ["Ta", "3b", 0, 0, 0.5], ["C", "6c", 0, 0, 0.2452]], "relaxed_in": "r²SCAN", "starting_structure": "a calculated one from the Materials Project"}, "values": {"electron_phonon_coupling_lambda": 0.52, "lambda_by_the_element_that_moves": {"Zr": 0.12, "Ta": 0.2, "C": 0.21}, "three_lowest_branches_share_of_lambda_percent": 39, "most_strongly_coupled_share_of_the_zone_that_gives_half_of_lambda_percent": 40, "superconducting_temperature_K": 2.7, "superconducting_temperature_at_other_mu_star_K": {"0.10": 4.5, "0.16": 1.4}, "superconducting_temperature_anisotropic_K": 2.8, "superconducting_temperature_by_mcmillans_formula_K": 3.3, "superconducting_temperature_by_allen_and_dynes_formula_K": 3.4, "superconducting_gap_meV": 0.41, "gap_spread_percent": 26, "london_penetration_depth_nm": 40, "coherence_length_nm": 260, "sommerfeld_coefficient_with_phonon_enhancement_mJ_per_K2_per_mol_of_formula_units": 4.1, "states_of_both_spins_at_fermi_level_per_eV_per_atom": 0.29, "plasma_energy_eV": 6.0, "root_mean_square_fermi_speed_1e6_m_per_s": 0.76, "coupling_weighted_logarithmic_mean_phonon_energy_meV": 33, "coupling_weighted_root_mean_square_phonon_energy_meV": 48, "lambda_times_mean_square_phonon_energy_meV2": 1200, "phonon_energy_below_which_half_of_lambda_lies_meV": 27, "highest_phonon_energy_meV": 86}, "ground_state": {"method": "r²SCAN", "program": "dft", "energy_above_hull_meV_per_atom": 0, "magnetic_order": "none"}, "notes_on_the_results": {"notes": ["The values aren't for the structure given, but for the one to which it relaxes again in PBEsol without spin–orbit coupling, where its volume is 2.0% smaller.", "The anisotropic transition temperature is from equations that let the gap vary over the Fermi surface, and follow the density of states away from the Fermi level. At a quarter of that temperature, the middle 90% of the states at the Fermi level have gaps of 0.37 to 0.48 meV, a spread of 26% of their mean.", "With an eighth of the points on the mesh for the Fermi surface, λ comes out within 1%, and the transition within 0.1 K. The full mesh's density of states is within 3% of the converged one. The phonons' own mesh wasn't refined."]}, "run_times": {"this_property": ["PBEsol single point (4 atoms, 196 k-points): 7 s on 4 vCPUs (AMD EPYC 7R43).", "PBEsol relaxation, 2 runs (4 atoms, 5 steps): 5 s (864 k-points) and 12 s (5,324 k-points) on 4 vCPUs (Intel Xeon 6975P-C).", "PBEsol+SOC DFPT electron–phonon coupling with its ground state, Boltzmann resistivity and Eliashberg equations (4 atoms, 864 k-points, 32-point q-mesh, 16,384-point fine k- and q-mesh): 17 min on 60 vCPUs (AMD EPYC).", "Together these used 17 vCPU-hours."]}}